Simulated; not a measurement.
{"formula": "Rb2CeCu3F12", "space_group": "Cm", "property": "band gap", "method": {"name": "HSE06, without phonons or spin–orbit coupling", "program": "dft", "known_error": "In our tests on 44 magnetic insulators of 3d metals, HSE06 missed the measured gap, mostly an edge of absorption, by 0.7 eV on average, and was usually too wide."}, "notes": ["Excitations within a partly filled d shell can absorb light far below this gap.", "Coordinates of k are in the reciprocal axes of the conventional cell.", "The remaining notes are on the crystal's structure and ground state.", "r²SCAN can choose the wrong magnetic order, or give one to a crystal that really has none."], "values": {"band_gap_eV": 3.18, "gap_type": "direct", "valence_top_at": "zone-boundary point k = (0.5, 0.5, −0.5)", "conduction_bottom_at": "zone-boundary point k = (0.5, 0.5, −0.5)", "least_direct_gap_eV": 3.18, "sizes_of_the_largest_moments_within_atomic_spheres_μB": {"Cu": 0.82}}, "structure": {"cell": {"a": 12.478, "b": 7.15, "c": 7.718, "beta": 122.8}, "sites": [["Rb", "2a", 0, 0, 0], ["Rb", "2a", 0.2177, 0, 0.6575], ["Ce", "2a", 0.5937, 0, 0.8506], ["Cu", "2a", 0.577, 0, 0.3353], ["Cu", "4b", 0.3245, 0.2503, 0.322], ["F", "2a", 0.2771, 0, 0.328], ["F", "2a", 0.4845, 0, 0.9964], ["F", "2a", 0.6913, 0, 0.6879], ["F", "2a", 0.8215, 0, 0.2222], ["F", "4b", 0.182, 0.3071, 0.337], ["F", "4b", 0.1878, 0.2281, 0.9632], ["F", "4b", 0.4437, 0.2094, 0.6649], ["F", "4b", 0.4746, 0.2004, 0.3292]], "relaxed_in": "r²SCAN", "starting_structure": "a calculated one from the Alexandria database"}, "ground_state": {"method": "r²SCAN", "program": "dft", "energy_above_hull_meV_per_atom": 47, "band_gap_eV": 0.83, "magnetic_order": "ferrimagnetic"}, "notes_on_the_results": {"notes": ["Both edges belong to the majority spin.", "The conduction bands are as low at the zone-boundary point k = (0, 0, 0.5), to within 0.01 eV.", "The remaining notes are on the crystal's structure and ground state.", "The crystal's relaxation began in space group R-3m with 18 atoms in the primitive cell, and didn't keep that symmetry."]}, "run_times": {"this_property": ["HSE06 single point with band energies (18 atoms, 3×3×3 k-mesh, bands at 9 k-points, spin-polarised): 7.5 min on 16 vCPUs (Intel Xeon)."]}}